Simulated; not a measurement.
{"material": "amorphous SiO₂/largely crystalline HfO₂ with an oxide layer of 75% Ga and 25% Ba", "family": "dipole layers between amorphous silica and largely crystalline hafnia", "design": {"dopant": "Ga", "codopant": "Ba", "share": 25}, "added_cations_1e14_per_cm2": {"Ba": 1.81, "Ga": 5.44}, "method": "Learned potentials made this structure. NEP89 quenched the two films, and PET-MAD relaxed them, and then, with every mass set to 25 u, melted the middle of the stack at 5000 K, held it at 3200 K for 4.5 ps, cooled it to 1400 K in 9 ps and then to 100 K, and relaxed it. r²SCAN at 500 eV (PAW, Γ point, dipole correction) then relaxed it for up to 12 steps, towards 0.12 eV/Å. Atoms tagged 0 stayed where the potentials put them, and those tagged 2 moved as one body. The undoped stacks' and crystalline oxides' values were calculated beforehand in the DFT code, with the same PAW files. A threshold shift is the vacuum step of a blank, which is the same stack with a layer of HfO₂, less this stack's.", "check_against_measurements": "This method missed its check: for six elements, differences between mean shifts were 0.32 V off, where 0.25 was allowed and predicting no change gives 0.44. That supports a large change's direction, and not its size. The other quantities are unchecked. No measured shift was compared for Ba. No measured shift was compared for Ga.", "limits": "There is no silicon channel, gate metal or fixed charge, and the layer was put at the interface by hand. The potentials have no explicit long-range electrostatics. PET-MAD's energies favour large dipoles more than r²SCAN's do, so it probably exaggerates differences between layers. The slab's free faces can set its gap. The melt's height is fixed by an assumed volume for each oxide, which the added thickness mostly repeats.", "note": "This is one small glass. Its step scatters from glass to glass by 0.6 to 1.2 V, depending on the layer, so only the mean of many is a prediction. A state's shares are as the DFT code divides it among the atoms, and another division would give other shares.", "zero_of_the_shifts": "The blank only adds HfO₂ to HfO₂, which should shift nothing, yet its vacuum step lies 0.26 ± 0.05 V from that of the stack with no layer, for an unknown cause. So the zero of these shifts is unsure by about that much, and those from the blank were mostly more negative than the measured ones.", "threshold_shift_of_all_cells_V": {"mean": -0.39, "standard_error": 0.079, "cells": 128, "mean_from_the_stack_with_no_layer": -0.126}, "r2SCAN": {"vacuum_step_hafnia_less_silica_eV": -1.393, "slab_gap_eV": 4.136, "highest_filled_state_shares": {"O": 0.94, "Si": 0.0, "Hf": 0.06, "Ba": 0.0, "Ga": 0.0}, "lowest_empty_state_shares": {"O": 0.52, "Si": 0.02, "Hf": 0.25, "Ba": 0.02, "Ga": 0.18}, "threshold_shift_V": 0.395, "largest_force_left_eV_per_angstrom": 0.056, "dopants": {"Ba": {"effective_coordination_number": 6.19, "oxygen_bond_angstrom": 2.787, "share_of_its_oxygens_on_Si": 0.5, "share_of_its_oxygens_on_Hf": 0.5}, "Ga": {"effective_coordination_number": 3.92, "oxygen_bond_angstrom": 1.845, "share_of_its_oxygens_on_Si": 0.29, "share_of_its_oxygens_on_Hf": 0.67}}, "Si_O_Si_bridges": 43, "oxygens_on_one_Si": 10, "O_O_bonds": 0}, "structure_from_the_learned_potentials": {"cell_angstrom": [10.5, 10.5, 29.0], "elements": "O O Si Si Si Si O Si O O O Si O O O O O O O O Si Si Si Si O O O O O O O Si O O O O O O Si O Si O O O Si Si Si Si O O Si Si Si O O O Si O O O O O O Si Si Si O O O O O O Hf O O O Hf O Hf O O Hf Hf O Hf O O O O Hf O Hf Hf O O O O O O O O O O O O O O O O Hf O O Hf Hf O Hf O O O O Hf Hf Hf O Hf Hf Hf Hf O O O O O O Hf O O O O Hf Hf O O Hf O Ba Ga Ga O Ba O O O O O Ga Ga Ga O Ga O O O", "tags": "0100001111100111010100100100001000100110110110111110111110110001001100001121112222212221222111221122212121111112122221121212122112112221121121211111111111111111111", "positions_angstrom": [[1.488, 1.186, 7.013], [3.616, 1.474, 10.01], [5.208, 3.607, 6.357], [2.001, 6.512, 8.578], [0.108, 1.765, 7.707], [2.524, 10.424, 6.787], [8.341, 2.735, 11.37], [7.172, 9.23, 12.248], [5.708, 1.924, 11.306], [3.449, 1.404, 12.652], [7.439, 0.348, 12.501], [10.142, 4.735, 8.007], [2.964, 9.984, 8.306], [9.717, 7.905, 9.786], [4.507, 9.442, 10.286], [8.303, 8.416, 13.07], [0.076, 7.246, 5.213], [7.315, 8.733, 10.725], [6.92, 10.474, 6.225], [1.831, 0.112, 14.416], [5.449, 0.636, 6.559], [6.545, 5.991, 6.498], [4.493, 5.39, 11.654], [3.738, 6.014, 6.222], [5.057, 3.62, 7.973], [6.789, 4.164, 10.064], [7.717, 6.801, 5.742], [5.443, 2.107, 5.88], [2.614, 6.814, 5.389], [1.752, 9.341, 5.855], [1.913, 7.124, 10.051], [5.653, 4.68, 9.036], [9.348, 0.839, 7.198], [1.266, 7.563, 7.581], [5.595, 8.996, 12.646], [9.539, 5.99, 7.186], [3.376, 6.123, 7.807], [4.037, 7.013, 11.802], [8.305, 4.251, 10.658], [9.103, 8.836, 6.328], [4.25, 8.638, 11.714], [0.378, 1.543, 9.323], [10.342, 3.314, 7.227], [1.155, 9.532, 10.233], [7.123, 1.946, 12.124], [9.23, 7.217, 6.142], [4.108, 2.239, 11.39], [2.258, 0.278, 12.859], [4.646, 5.432, 10.03], [9.241, 4.374, 9.329], [0.342, 0.408, 10.499], [4.172, 0.146, 9.184], [0.308, 3.237, 16.927], [8.637, 5.405, 11.757], [9.533, 3.98, 16.22], [0.338, 7.619, 12.119], [0.664, 8.021, 10.601], [7.96, 9.428, 8.422], [3.763, 3.822, 11.657], [0.965, 0.81, 11.965], [6.523, 4.466, 5.931], [3.907, 4.44, 5.794], [3.986, 0.092, 6.039], [8.604, 9.096, 9.835], [1.427, 7.761, 5.965], [8.323, 10.082, 6.996], [6.776, 2.617, 13.525], [9.727, 6.573, 17.284], [5.176, 6.732, 6.031], [1.083, 5.178, 8.618], [6.45, 5.825, 8.149], [5.37, 0.556, 8.179], [7.245, 9.914, 18.884], [2.215, 9.842, 20.229], [7.453, 4.221, 21.965], [2.961, 9.367, 12.404], [3.178, 7.235, 17.116], [4.484, 3.185, 15.048], [7.454, 8.002, 23.343], [0.458, 6.756, 21.762], [3.953, 4.227, 21.974], [5.704, 5.338, 22.248], [3.952, 8.005, 23.349], [1.483, 7.565, 19.008], [5.704, 0.094, 22.256], [0.454, 4.226, 21.974], [9.203, 1.456, 23.736], [5.615, 9.553, 20.016], [2.202, 1.461, 23.744], [3.953, 2.757, 23.368], [5.704, 1.458, 23.734], [0.883, 5.664, 19.14], [5.506, 5.262, 18.193], [0.853, 10.096, 17.54], [2.204, 9.153, 23.78], [2.203, 3.906, 23.787], [4.843, 6.3, 16.478], [9.762, 6.394, 14.587], [9.2, 3.902, 23.785], [0.456, 9.48, 21.964], [3.946, 1.508, 21.781], [4.135, 8.721, 15.656], [2.202, 6.711, 23.727], [3.398, 9.078, 18.01], [7.452, 1.504, 21.779], [9.491, 5.726, 19.964], [9.097, 3.09, 20.269], [5.373, 2.072, 19.911], [5.541, 5.247, 12.866], [7.103, 2.996, 19.981], [8.86, 8.61, 19.091], [3.941, 6.756, 21.763], [2.509, 10.035, 16.319], [0.455, 8.003, 23.348], [5.706, 9.149, 23.776], [2.204, 0.099, 22.261], [7.454, 9.476, 21.957], [1.782, 5.726, 17.08], [4.018, 3.808, 18.019], [3.952, 9.48, 21.964], [0.497, 9.312, 19.277], [0.453, 2.756, 23.368], [3.841, 8.593, 19.884], [9.205, 6.706, 23.716], [0.084, 2.058, 19.666], [9.203, 5.337, 22.248], [2.203, 5.343, 22.252], [3.709, 3.133, 19.988], [4.25, 6.822, 18.909], [5.706, 3.903, 23.786], [3.589, 1.106, 16.635], [2.107, 2.112, 19.734], [5.702, 6.709, 23.714], [0.455, 1.508, 21.781], [7.453, 2.754, 23.364], [0.569, 3.813, 18.421], [9.674, 0.254, 20.021], [9.202, 9.147, 23.774], [7.227, 7.349, 15.225], [8.054, 2.522, 16.845], [9.205, 0.093, 22.257], [5.711, 4.733, 20.153], [7.452, 6.75, 21.76], [8.214, 5.846, 15.968], [9.973, 1.902, 17.482], [9.477, 9.758, 15.099], [3.393, 2.93, 16.456], [5.827, 4.047, 14.211], [1.602, 8.075, 15.896], [5.416, 0.651, 14.75], [6.576, 9.261, 17.219], [7.056, 4.284, 15.598], [9.289, 10.412, 10.525], [7.54, 1.34, 18.542], [7.801, 1.055, 15.662], [9.31, 6.816, 12.733], [5.792, 7.973, 16.115], [0.558, 6.595, 15.949], [2.366, 4.95, 20.186], [8.608, 6.829, 18.861], [7.187, 6.397, 17.817], [1.603, 3.04, 16.051], [7.021, 3.794, 18.133]]}, "structure_after_r2SCAN": {"cell_angstrom": [10.5, 10.5, 29.0], "elements": "O O Si Si Si Si O Si O O O Si O O O O O O O O Si Si Si Si O O O O O O O Si O O O O O O Si O Si O O O Si Si Si Si O O Si Si Si O O O Si O O O O O O Si Si Si O O O O O O Hf O O O Hf O Hf O O Hf Hf O Hf O O O O Hf O Hf Hf O O O O O O O O O O O O O O O O Hf O O Hf Hf O Hf O O O O Hf Hf Hf O Hf Hf Hf Hf O O O O O O Hf O O O O Hf Hf O O Hf O Ba Ga Ga O Ba O O O O O Ga Ga Ga O Ga O O O", "tags": "0100001111100111010100100100001000100110110110111110111110110001001100001121112222212221222111221122212121111112122221121212122112112221121121211111111111111111111", "positions_angstrom": [[1.488, 1.186, 7.013], [3.573, 1.489, 9.956], [5.208, 3.607, 6.357], [2.001, 6.512, 8.578], [0.108, 1.765, 7.707], [2.524, 10.424, 6.787], [8.302, 2.746, 11.372], [7.105, 9.264, 12.22], [5.654, 1.928, 11.239], [3.378, 1.459, 12.58], [7.361, 0.381, 12.482], [10.142, 4.735, 8.007], [2.964, 9.984, 8.306], [9.669, 7.891, 9.798], [4.495, 9.462, 10.287], [8.277, 8.48, 13.01], [0.076, 7.246, 5.213], [7.246, 8.746, 10.702], [6.92, 10.474, 6.225], [1.727, 0.208, 14.333], [5.449, 0.636, 6.559], [6.545, 5.991, 6.498], [4.432, 5.44, 11.592], [3.738, 6.014, 6.222], [5.057, 3.62, 7.973], [6.768, 4.162, 10.067], [7.717, 6.801, 5.742], [5.443, 2.107, 5.88], [2.614, 6.814, 5.389], [1.752, 9.341, 5.855], [1.884, 7.131, 10.045], [5.653, 4.68, 9.036], [9.348, 0.839, 7.198], [1.266, 7.563, 7.581], [5.537, 9.008, 12.637], [9.539, 5.99, 7.186], [3.376, 6.123, 7.807], [3.95, 7.049, 11.76], [8.288, 4.257, 10.648], [9.103, 8.836, 6.328], [4.193, 8.666, 11.703], [0.343, 1.555, 9.316], [10.342, 3.314, 7.227], [1.104, 9.534, 10.185], [7.048, 1.979, 12.092], [9.23, 7.217, 6.142], [4.059, 2.275, 11.32], [2.193, 0.333, 12.795], [4.642, 5.482, 9.986], [9.23, 4.372, 9.324], [0.291, 0.406, 10.463], [4.172, 0.146, 9.184], [0.055, 3.297, 16.737], [8.599, 5.435, 11.719], [9.287, 4.056, 16.049], [0.317, 7.635, 12.104], [0.63, 8.025, 10.581], [7.96, 9.428, 8.422], [3.724, 3.862, 11.58], [0.903, 0.842, 11.909], [6.523, 4.466, 5.931], [3.907, 4.44, 5.794], [3.986, 0.092, 6.039], [8.563, 9.089, 9.843], [1.427, 7.761, 5.965], [8.323, 10.082, 6.996], [6.639, 2.673, 13.462], [9.518, 6.623, 17.179], [5.176, 6.732, 6.031], [1.083, 5.178, 8.618], [6.45, 5.825, 8.149], [5.37, 0.556, 8.179], [7.031, 10.006, 18.796], [1.939, 9.912, 20.06], [7.163, 4.262, 21.772], [2.907, 9.418, 12.373], [2.982, 7.314, 16.946], [4.266, 3.252, 14.896], [7.164, 8.043, 23.151], [0.168, 6.796, 21.57], [3.663, 4.268, 21.782], [5.414, 5.379, 22.056], [3.662, 8.046, 23.157], [1.243, 7.628, 18.867], [5.414, 0.135, 22.064], [0.163, 4.267, 21.782], [8.913, 1.497, 23.544], [5.349, 9.65, 19.866], [1.912, 1.502, 23.552], [3.663, 2.798, 23.175], [5.414, 1.499, 23.542], [0.605, 5.73, 18.937], [5.26, 5.318, 18.008], [0.592, 10.172, 17.422], [1.914, 9.194, 23.588], [1.913, 3.947, 23.595], [4.636, 6.379, 16.292], [9.598, 6.439, 14.492], [8.91, 3.942, 23.593], [0.166, 9.521, 21.772], [3.656, 1.549, 21.589], [3.952, 8.828, 15.573], [1.912, 6.752, 23.535], [3.146, 9.155, 17.883], [7.162, 1.544, 21.586], [9.221, 5.751, 19.794], [8.825, 3.136, 20.078], [5.088, 2.147, 19.736], [5.486, 5.314, 12.79], [6.818, 3.056, 19.82], [8.604, 8.641, 18.986], [3.651, 6.797, 21.571], [2.3, 10.137, 16.257], [0.165, 8.044, 23.156], [5.415, 9.19, 23.583], [1.913, 0.14, 22.069], [7.163, 9.517, 21.765], [1.573, 5.808, 16.916], [3.746, 3.901, 17.835], [3.662, 9.522, 21.772], [0.228, 9.348, 19.142], [0.163, 2.797, 23.176], [3.579, 8.654, 19.731], [8.914, 6.747, 23.524], [-0.191, 2.113, 19.475], [8.913, 5.378, 22.056], [1.913, 5.384, 22.06], [3.424, 3.207, 19.792], [4.029, 6.908, 18.728], [5.416, 3.944, 23.594], [3.38, 1.21, 16.552], [1.831, 2.17, 19.552], [5.412, 6.75, 23.522], [0.165, 1.549, 21.589], [7.163, 2.795, 23.172], [0.311, 3.869, 18.231], [9.365, 0.306, 19.831], [8.912, 9.188, 23.582], [7.049, 7.474, 15.104], [7.8, 2.614, 16.699], [8.915, 0.134, 22.065], [5.422, 4.805, 19.972], [7.162, 6.791, 21.568], [8.008, 5.947, 15.828], [9.725, 1.952, 17.272], [9.342, 9.994, 14.992], [3.141, 3.014, 16.279], [5.65, 4.089, 14.113], [1.396, 8.188, 15.761], [5.202, 0.694, 14.66], [6.386, 9.323, 17.142], [6.821, 4.398, 15.507], [9.243, 10.407, 10.53], [7.284, 1.421, 18.388], [7.54, 1.134, 15.551], [9.25, 6.872, 12.665], [5.609, 8.055, 16.011], [0.35, 6.718, 15.839], [2.072, 5.007, 19.997], [8.339, 6.88, 18.724], [6.949, 6.456, 17.651], [1.352, 3.088, 15.862], [6.736, 3.85, 17.981]]}, "run_times": ["melt and quench of 2 cells with the learned potential PET-MAD, 64 runs (163 atoms): 2,168 to 7,586 s each on 4 vCPUs (AMD EPYC, Intel Xeon).", "r²SCAN relaxation, 128 runs (163 atoms): 116 to 710 s each on 16 vCPUs (AMD EPYC, Intel Xeon).", "HSE06 single point, 4 runs (163 atoms): 454 to 679 s each on 16 vCPUs (AMD EPYC)."]}